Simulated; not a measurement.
{"material": "amorphous In₅₆Sn₄₄ oxide", "family": "amorphous oxide semiconductors", "design": {"base": "Sn", "second": "In", "second_percent": 56, "third": null, "third_percent": 0, "fourth": null, "fourth_percent": 0}, "nominal_atomic_percent": {"In": 20.59, "O": 63.24, "Sn": 16.18}, "method": "One cell of this glass, which learned potentials quenched from the melt and DFT then relaxed. One cell's values scatter about the glass's. Springs kept the hot anions from pairing. So fast a quench leaves more disorder than a real glass has, and the composition may really crystallise or unmix. VASP then calculated the cells in r²SCAN+rVV10 at one k-point, without spin. A cell counts as relaxed if no force is over 0.15 eV/Å. A learned potential proposes how the ions follow a strain or a field, and directions in which it slides are pinned. That can leave one cell's modulus a fifth too high. The moduli are Voigt's averages, an upper bound. Neighbours are counted within 1.32 times the cation's usual distance to its three nearest anions, and their means are over the cations. The mean bond length averages each kind of bond's median. The formation energy is from the elements' crystals and molecules, whose runs had their own cutoff and k-meshes, with no correction. The electrons' responses are plain r²SCAN's. The spectrum is of independent electrons on a finer mesh, with the empty bands raised by HSE06's shift. Tauc's line is fitted where α is 30,000 to 200,000 per cm, and no gap is given where it ends well below the cells' lowest transitions. The index is at 633 nm, from ε∞ in a finite field, with that spectrum's dispersion.", "check_against_measurements": {"summary": "Against measurements on dense films and bulk glasses of oxides and oxynitrides, this method's mean error, and its root-mean-square error in a change, were: density 1% low and 5% (45 cases); Young's modulus 18% low and 21% (29 cases); index 1% high and 3% (34 cases); dielectric constant κ 3% low and 37% (76 cases); Tauc gap 13% low and 23% (31 cases, and 1 with no value). Over amorphous materials of all sorts, they were 1% high and 2% for 50 bond lengths, and 1% high and 13% for 53 coordination numbers. No formation energy or thermal conductivity was compared.", "properties": {"density": {"bar": "met", "least_change_taken_as_resolved": "12%"}, "Young's modulus": {"bar": "missed, with an error in a change of 21% (23% among films), against a bar of 11% and 64% for predicting no change", "least_change_taken_as_resolved": "26%"}, "refractive index": {"bar": "missed, with an error in a change of 4.1% among films, against a bar of 3.5% and 19% for predicting no change", "least_change_taken_as_resolved": "7%"}, "dielectric constant κ": {"bar": "missed, with an error in a change of 37% (45% among films), against a bar of 15% and 90% for predicting no change", "least_change_taken_as_resolved": "57%"}, "mean bond length": {"bar": "missed, with an error in a change of 2.7% among films, against a bar of 2% and 22% for predicting no change", "least_change_taken_as_resolved": "4%"}, "mean coordination number": {"bar": "missed, with an error in a change of 13% (15% among films), against a bar of 10% and 69% for predicting no change", "least_change_taken_as_resolved": "17%"}}}, "atoms_in_the_cell": {"In": 20, "O": 62, "Sn": 16}, "density_g_per_cm3": 6.714, "youngs_modulus_gpa": 120.348, "mean_coordination": 5.722, "mean_bond_length_angstrom": 2.114, "formation_energy_ev_per_atom": -1.795, "bulk_modulus_gpa": 122.554, "shear_modulus_gpa": 45.029, "failures": [], "structure_from_the_learned_potential": {"cubic_cell_side_angstrom": 10.876, "positions_angstrom": {"In": [[2.763, 5.422, 6.492], [7.486, 6.983, 4.353], [4.541, 9.234, 5.364], [7.948, 3.694, 3.432], [4.944, 1.875, 3.077], [2.181, 0.227, 3.468], [8.275, 4.438, 6.96], [0.033, 8.749, 10.177], [2.909, 4.744, 3.257], [3.073, 2.655, 0.436], [8.318, 6.578, 9.677], [10.04, 0.546, 4.926], [7.293, 10.155, 2.782], [5.674, 5.216, 1.202], [4.579, 0.457, 7.881], [2.811, 10.331, 0.192], [1.396, 10.786, 7.325], [7.621, 9.33, 6.716], [6.931, 1.444, 5.979], [2.637, 8.134, 8.032]], "O": [[0.754, 1.344, 2.515], [3.708, 1.216, 4.598], [1.844, 6.115, 8.387], [6.881, 9.691, 0.436], [3.338, 9.837, 7.016], [5.622, 2.245, 7.536], [1.23, 6.924, 0.026], [1.505, 3.764, 6.999], [3.698, 4.089, 5.226], [7.278, 3.895, 1.402], [5.475, 9.199, 3.457], [9.663, 7.691, 0.711], [9.724, 5.172, 10.547], [8.305, 8.354, 3.092], [0.994, 8.628, 6.635], [0.823, 9.748, 1.112], [6.458, 1.016, 1.944], [5.752, 10.62, 6.261], [3.701, 6.162, 1.388], [4.083, 7.339, 9.4], [9.28, 10.674, 1.97], [8.057, 10.741, 4.891], [8.977, 7.921, 5.862], [1.291, 4.521, 1.795], [4.956, 2.117, 10.277], [0.869, 6.31, 5.602], [4.732, 10.43, 9.813], [3.02, 6.721, 3.912], [9.668, 4.861, 2.634], [4.497, 4.622, 10.382], [9.514, 2.437, 4.092], [0.203, 9.631, 4.032], [10.059, 5.289, 7.687], [10.247, 0.222, 7.095], [4.097, 8.778, 0.926], [9.924, 2.568, 1.111], [3.495, 0.79, 1.769], [2.89, 9.184, 3.942], [1.961, 4.098, 10.104], [1.676, 1.237, 10.663], [8.502, 2.429, 6.947], [2.781, 1.518, 7.559], [7.566, 0.026, 8.017], [1.766, 9.567, 9.272], [5.871, 6.412, 2.963], [1.223, 0.888, 5.337], [7.856, 1.644, 10.166], [6.445, 2.579, 4.322], [7.898, 5.077, 5.004], [4.798, 5.02, 7.666], [6.323, 8.437, 8.464], [3.835, 7.264, 6.517], [6.24, 7.879, 5.807], [9.723, 7.868, 8.713], [7.375, 4.217, 9.342], [7.506, 6.197, 7.718], [0.376, 7.289, 2.852], [10.066, 10.793, 9.945], [4.186, 3.554, 2.065], [10.075, 2.819, 9.223], [1.51, 3.442, 4.195], [6.579, 6.779, 10.819]], "Sn": [[10.102, 8.893, 2.372], [10.755, 0.749, 0.771], [5.568, 8.491, 10.356], [0.574, 4.211, 8.681], [5.617, 6.83, 7.483], [5.49, 3.617, 8.944], [8.614, 3.445, 10.772], [6.257, 0.664, 10.863], [9.132, 1.098, 8.523], [0.044, 3.229, 2.883], [2.889, 5.934, 10.358], [2.512, 2.474, 5.736], [10.785, 5.985, 1.302], [10.431, 7.159, 6.948], [4.303, 7.731, 2.649], [1.38, 7.928, 4.513]]}}, "structure_relaxed_by_dft": {"cubic_cell_side_angstrom": 10.866, "positions_angstrom": {"In": [[2.781, 5.409, 6.479], [7.494, 6.975, 4.356], [4.538, 9.259, 5.354], [7.939, 3.706, 3.428], [4.93, 1.863, 3.067], [2.168, 0.214, 3.464], [8.254, 4.42, 6.981], [0.041, 8.742, 10.163], [2.913, 4.737, 3.253], [3.052, 2.65, 0.445], [8.314, 6.601, 9.685], [10.022, 0.55, 4.929], [7.281, 10.143, 2.768], [5.669, 5.209, 1.207], [4.579, 0.463, 7.884], [2.811, 10.322, 0.191], [1.391, 10.771, 7.325], [7.625, 9.339, 6.722], [6.904, 1.465, 5.95], [2.641, 8.124, 8.022]], "O": [[0.765, 1.351, 2.504], [3.713, 1.183, 4.6], [1.838, 6.107, 8.374], [6.879, 9.679, 0.438], [3.337, 9.832, 7.008], [5.604, 2.263, 7.509], [1.227, 6.919, 0.025], [1.51, 3.753, 6.987], [3.716, 4.064, 5.213], [7.282, 3.904, 1.397], [5.461, 9.203, 3.446], [9.646, 7.683, 0.701], [9.718, 5.173, 10.533], [8.294, 8.338, 3.071], [0.996, 8.614, 6.621], [0.829, 9.736, 1.118], [6.45, 1.018, 1.932], [5.76, 10.622, 6.27], [3.686, 6.154, 1.398], [4.069, 7.34, 9.407], [9.271, 10.673, 1.967], [8.04, 10.734, 4.889], [8.971, 7.918, 5.85], [1.297, 4.506, 1.787], [4.949, 2.116, 10.257], [0.862, 6.29, 5.59], [4.721, 10.419, 9.815], [3.015, 6.707, 3.925], [9.662, 4.869, 2.641], [4.499, 4.634, 10.361], [9.5, 2.431, 4.08], [0.196, 9.622, 4.03], [10.045, 5.278, 7.675], [10.222, 0.197, 7.091], [4.087, 8.766, 0.935], [9.923, 2.576, 1.109], [3.49, 0.786, 1.768], [2.882, 9.166, 3.93], [1.96, 4.092, 10.093], [1.668, 1.235, 10.645], [8.487, 2.406, 6.945], [2.778, 1.517, 7.558], [7.546, 10.863, 8.085], [1.771, 9.56, 9.26], [5.866, 6.407, 2.972], [1.219, 0.879, 5.339], [7.865, 1.644, 10.174], [6.43, 2.588, 4.296], [7.881, 5.065, 5.021], [4.798, 5.025, 7.645], [6.307, 8.432, 8.461], [3.834, 7.262, 6.502], [6.24, 7.887, 5.792], [9.724, 7.862, 8.698], [7.369, 4.205, 9.323], [7.503, 6.198, 7.723], [0.384, 7.282, 2.843], [10.064, 10.779, 9.934], [4.188, 3.549, 2.055], [10.069, 2.814, 9.202], [1.516, 3.426, 4.189], [6.572, 6.777, 10.823]], "Sn": [[10.091, 8.886, 2.363], [10.743, 0.753, 0.768], [5.558, 8.484, 10.351], [0.576, 4.213, 8.665], [5.621, 6.834, 7.457], [5.481, 3.624, 8.929], [8.612, 3.45, 10.759], [6.262, 0.664, 10.842], [9.118, 1.089, 8.518], [0.046, 3.227, 2.881], [2.885, 5.931, 10.349], [2.519, 2.458, 5.73], [10.78, 5.978, 1.3], [10.419, 7.144, 6.938], [4.296, 7.72, 2.655], [1.37, 7.918, 4.514]]}}, "run_times": ["melt and quench on the learned potential PET-MAD-S 1.6, 3 runs (98 atoms): 7,139 to 14,833 s each on 4 vCPUs (Intel Xeon).", "r²SCAN+rVV10 relaxation in VASP, 6 runs (98 to 103 atoms): 444 to 2,503 s each on 16 vCPUs (AMD EPYC, Intel Xeon).", "r²SCAN response to a field in VASP, 4 runs (98 to 103 atoms): 1,370 to 4,574 s each on 16 vCPUs (AMD EPYC, Intel Xeon).", "r²SCAN+rVV10 force constants in VASP, 4 runs (98 to 103 atoms): 835 to 1,515 s each on 16 vCPUs (AMD EPYC, Intel Xeon).", "r²SCAN+rVV10 elastic constants in VASP, 6 runs (98 to 103 atoms): 1,243 to 1,827 s each on 16 vCPUs (AMD EPYC, Intel Xeon).", "HSE06 levels in VASP, 4 runs (98 to 103 atoms): 291 to 472 s each on 16 vCPUs (AMD EPYC, Intel Xeon).", "r²SCAN optical spectrum in VASP, 4 runs (98 to 103 atoms): 1,121 to 1,787 s each on 16 vCPUs (AMD EPYC, Intel Xeon).", "melt and quench on the learned potential PET-MAD-S 1.6 (with VASP's single points, to correct its pressure), 3 runs (98 to 103 atoms): 2,922 to 6,002 s each on 16 vCPUs (AMD EPYC, Intel Xeon)."]}